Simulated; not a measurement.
{"formula": "Cr3Si", "space_group": "Pm-3n", "property": "relaxed structure and ground state", "method": {"name": "PBE+D3", "program": "dft", "in_general": "The crystal is relaxed with density functional theory in a plane-wave PAW code, using PBE+D3, with spin. That is PBE, a GGA functional, with the D3(BJ) correction for dispersion forces. DFT starts from a learned potential's guess (PET-MAD or PET-OMat) where that lies near the starting structure, and from the starting structure too where the guess goes far. A few collinear magnetic orders are tried wherever a moment survives, and the relaxation keeps the starting symmetry unless such an order lowers it. All this is at 0 K, for perfectly ordered crystals, without zero-point energy, spin–orbit coupling or a Hubbard U."}, "structure": {"cell": {"a": 4.468}, "sites": [["Cr", "6c", 0.25, 0, 0.5], ["Si", "2a", 0, 0, 0]], "relaxed_in": "PBE+D3", "starting_structure": "a measured one from the Crystallography Open Database", "before_relaxation": {"space_group": "Pm-3n", "cell": {"a": 4.555}, "sites": [["Cr", "6c", 0.25, 0, 0.5], ["Si", "2a", 0, 0, 0]]}}, "values": {"volume_Å3_per_atom": 11.15, "density_g_per_cm3": 6.85, "formation_energy_eV_per_atom": -0.408, "band_gap_eV": 0.0, "magnetic_order": "none"}, "measured": ["Measured at an unlisted temperature: a = 4.555 Å (Arkiv foer Kemi, Mineralogi och Geologi, A 11, 1, 1933; COD 1010032). Cells that old were often given in kX units, and so may be 0.2% too short. The relaxed volume is 5.6% smaller."], "notes_on_the_results": {"notes": ["Relaxed Cr₃Si: space group Pm-3n, 8 atoms in the primitive cell, 11.15 Å³ per atom, 6.85 g/cm³", "Neighbours: Cr has 10 Cr (2 at 2.23 and 8 at 2.74 Å) and 4 Si at 2.50 Å. Si has 12 Cr at 2.50 Å [icosahedron]. The shortest Si–Si distance is 3.87 Å.", "Formation energy: −0.408 eV per atom, from antiferromagnetic bcc Cr (space group Im-3m) and Si (space group Fd-3m).", "Magnetism: no moments. No lower state came from starting with parallel or opposed spins.", "Band gap (PBE+D3): none, so it is a metal. The density of states at the Fermi level, averaged over about 0.1 eV, is 0.66 per eV per atom."]}, "run_times": {"this_calculation": ["PBE+D3 single point, 18 runs: from 2 s (8 atoms, 500 k-points, light settings) to 3.2 min (16 atoms, 250 k-points, spin-polarised, light settings) on 4 vCPUs, summing to 15 min.", "PBE+D3 single point (16 atoms, 6×6×6 k-mesh, spin-polarised, light settings): 17 s on 16 vCPUs (AMD EPYC).", "PBE+D3 relaxation (8 atoms, 500 k-points, 4 steps): 10 s on 4 vCPUs (Intel Xeon).", "PBE+D3 single point with band energies, 2 runs (8 atoms, 500 k-points, bands at 118 k-points): 6 to 11 s each on 4 vCPUs.", "s-dftd3, D3 dispersion energies at several volumes (8 atoms): 1 s on 4 vCPUs (AMD EPYC).", "Together these used 67 vCPU-minutes."]}}